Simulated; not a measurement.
{"material": "A free film of monoclinic (P2₁/c) Hf0.5Zr0.5O2 with (-111) faces, 5 layers of cations thick, at +3% biaxial strain, bare", "series": ["A free film of monoclinic (P2₁/c) Hf0.5Zr0.5O2 with (-111) faces, 5 layers of cations thick, bare. What changes is the strain.", "A free film of a compound in the phase monoclinic (P2₁/c) with (-111) faces, 5 layers of cations thick, at +3% biaxial strain, bare. What changes is the compound.", "A free film of Hf0.5Zr0.5O2 with faces that come from the fluorite cube's {111}, 5 layers of cations thick, at +3% biaxial strain, bare. What changes is the phase and its face."], "method": "Plane-wave PAW DFT in VASP 6.6.1, with static nuclei and a 600 eV cutoff, on a neutral periodic film of Zr10Hf10O40 with 14 Å of vacuum and a dipole correction. It was cut from the crystal's r²SCAN+rVV10 structure (indexed on a cell of 5.107, 5.209 and 5.268 Å at 90.0°, 99.2° and 90.0°), with a face of 6.928 × 7.514 Å at 63.6°. Hf and Zr fill alternate planes, which cross the film. Energies are on a 1×2 k-mesh that is shifted off Γ. Levels are on a 2×2 one with Γ, which can miss a band's edge, and so are HSE06's energies, as differences from r²SCAN+rVV10's. One-shot HSE06 is HSE06's energy and levels on r²SCAN+rVV10's orbitals, without self-consistency. There is no vibrational energy, substrate or electrode. The learned potential PET-MAD, with an electrostatic term of ours, relaxed 533 arrangements of a face on 1 cut between the layers of cations, with the inside held, and then 10 whole films. It also relaxed 3 starts made from the forms that like films take at another thickness or strain, in a smaller cell or in a like compound, or from its own with Hf and Zr exchanged. With steps from PET-MAD, r²SCAN+rVV10 relaxed 1 structure. No larger cell was searched, and no other phase unless this film or a like one fell into it. Every atom was free, with no symmetry. The other functionals' values are single points on that structure and on its crystal's. By our own marks, a film keeps its phase if at most a twentieth of its middle layers' bonds break, as few are new, and as vectors they lie within 0.42 Å of the crystal's on average. A bond that moves by over 1.2 Å counts as broken.", "known_errors": ["r²SCAN+rVV10's bare surface energies, as means over Wulff shapes, against 17 measured on oxides, nearly all by calorimetry on powders: 28% off on average (our mark is 25%), and 7 are too large in size; the changes between them are 79% off (mark 50%), and 37 of 49 go the right way. This missed our marks. The measurements disagree too: monoclinic ZrO2 has 3.45 J/m² by its heat of solution (Radha et al., 2009), and 1.93 by that of adsorbing water (Drazin and Castro, 2015).", "r²SCAN+rVV10's shifts of the outer atoms, against 18 from diffraction on TiO2, Al2O3, MgO and ZnO: 64% off on average (our mark is 40%), and 12 are too large in size; 16 of 18 have the right sign. This missed our marks.", "The crystals' ionisation energies in HSE06, one-shot or self-consistent, against 9 from photoemission on oxides and GaN: 7% off on average (our mark is 10%), and 3 are too large in size; the changes between them are 71% off (mark 50%), and 24 of 27 go the right way. This missed our marks.", "A search with twice the effort, from another seed, found a lower form, by over 0.02 J/m², in 0 of 40 bare films that keep their phase. The largest gain was 0.00 J/m², or 0% of their mean surface energy.", "The records give the forms so found, but a film with no such start may have missed as much.", "In PBEsol, Quantum ESPRESSO's energies for each area differ from VASP's by 1.1% on average, in 82 of our bare films.", "On average over the 306 of our bare Hf0.5Zr0.5O2 films that had both, one-shot HSE06 differs from self-consistent HSE06 by 0.2% in the energy for each area, +0.05 eV (+0.6%) in the ionisation energy and +0.13 eV (+2.4%) in the gap."], "thickness_at_the_crystal's_density_nm": 1.54, "r²SCAN+rVV10_phase": "Of the 50 bonds that its middle has as cut, it has broken 0, and it has made 0 new. As vectors they lie 0.03 Å from the crystal's. The coordination there is 6.5. So it keeps its phase.", "energies": {"about": "The film's energy over that of its crystal under the same strain, for the area of its two faces, so it's their mean.", "surface_energy_J_per_m2": {"r²SCAN+rVV10": 1.529, "r²SCAN": 1.315, "PBEsol": 1.242, "LDA": 1.446, "one-shot HSE06": 1.218, "spread_as_percent_of_the_main_value": 20}, "the_compound's_usual_phase": "monoclinic (P2₁/c)", "the_film's_energy_over_that_phase's_crystal_meV_per_cation": {"r²SCAN+rVV10": 518.5, "r²SCAN": 443.1, "PBEsol": 438.0, "LDA": 536.5, "one-shot HSE06": 423.2}, "its_own_crystal's_part_of_that_meV_per_cation": {"r²SCAN+rVV10": 73.4, "r²SCAN": 60.2, "PBEsol": 76.5, "LDA": 115.4, "one-shot HSE06": 68.6}}, "r²SCAN+rVV10_stress": {"about": "The film's stress beyond its crystal's, as the mean of its two faces. It's positive where a face would shrink, and x is along the cell's first axis.", "surface_stress_N_per_m": {"xx": 4.26, "yy": 2.29, "xy": 0.03}, "the_crystal's_own_GPa": {"xx": 9.5, "yy": 11.53, "xy": 1.39}}, "levels_eV": {"the_top's_vacuum_over_the_bottom's": {"r²SCAN+rVV10": 0.01, "r²SCAN": 0.01, "PBEsol": 0.01, "LDA": 0.01}, "about_the_edges": "Against the vacuum beside each face. The film's own edges are its last filled and first empty levels, wherever in the film they lie. The crystal's edges are those of the bulk, placed by the mean potential at the middle layers' cations, so they leave out surface states and confinement.", "the_film's_own_edges": {"r²SCAN+rVV10": {"top": {"ionisation_energy": 6.72, "electron_affinity": 2.67}, "bottom": {"ionisation_energy": 6.71, "electron_affinity": 2.66}, "gap": 4.05}, "one-shot HSE06": {"top": {"ionisation_energy": 7.46, "electron_affinity": 2.21}, "bottom": {"ionisation_energy": 7.45, "electron_affinity": 2.2}, "gap": 5.25}}, "the_crystal's_edges": {"r²SCAN+rVV10": {"top": {"ionisation_energy": 7.03, "electron_affinity": 2.72}, "bottom": {"ionisation_energy": 7.02, "electron_affinity": 2.71}, "gap": 4.32}, "one-shot HSE06": {"top": {"ionisation_energy": 7.76, "electron_affinity": 2.26}, "bottom": {"ionisation_energy": 7.75, "electron_affinity": 2.25}, "gap": 5.5}}}, "r²SCAN+rVV10_structure": {"about": "Coordinations are Hoppe's effective ones, with their weighted bond lengths. An anion's charge is Bader's, with its hydrogens'. A face's anions are those down to 1.2 Å under its outer layer of cations.", "space_group_within_0.05_A": "P1", "its_cut_leaves_two_like_faces": true, "the_crystal": {"coordination": 6.5, "bond_A": 2.148, "bader_charge_e": 2.67, "anions": ["4 O on 3 cations at 2.10 Å, -1.31 e", "4 O on 4 cations at 2.23 Å, -1.36 e"]}, "layers_of_cations_from_the_top": {"coordination": [5.6, 6.6, 6.5, 6.6, 5.6], "bond_A": [2.133, 2.15, 2.148, 2.149, 2.13], "bader_charge_e": [2.64, 2.68, 2.67, 2.67, 2.64]}, "spacings_between_them_A": [3.095, 3.08, 3.08, 3.093], "their_changes_from_the_crystal's_percent": [0.3, -0.2, -0.2, 0.2], "each_face's_anions_and_any_foreign_ones_inside": {"top": ["1 O on 2 cations at 1.99 Å, -1.21 e", "4 O on 3 cations at 2.19 Å, -1.34 e", "2 O on 4 cations at 2.23 Å, -1.36 e"], "bottom": ["1 O on 2 cations at 1.99 Å, -1.21 e", "4 O on 3 cations at 2.19 Å, -1.34 e", "2 O on 4 cations at 2.23 Å, -1.36 e"]}, "cell_A": [[6.928, 0.0, 0.0], [3.336, 6.733, 0.0], [0.0, 0.0, 28.8]], "fractional_positions": {"O": "0.8073 0.1826 0.7562; 0.1907 0.3193 0.7393; 0.7282 0.8228 0.7362; 0.4304 0.4878 0.7214; 0.1687 0.8530 0.7186; 0.8283 0.4999 0.6895; 0.3951 0.0206 0.6848; 0.7515 0.1406 0.6713; 0.1162 0.5780 0.6496; 0.4867 0.6882 0.6359; 0.0452 0.2009 0.6301; 0.7307 0.8481 0.6102; 0.4563 0.2298 0.6014; 0.1293 0.8764 0.5835; 0.6958 0.3958 0.5795; 0.0666 0.5024 0.5660; 0.4189 0.9397 0.5413; 0.7884 0.0593 0.5275; 0.3517 0.5733 0.5230; 0.0306 0.2204 0.5033; 0.7609 0.5970 0.4954; 0.4299 0.2502 0.4769; 0.0010 0.7613 0.4729; 0.3651 0.8761 0.4581; 0.7185 0.3122 0.4337; 0.0931 0.4251 0.4209; 0.6523 0.9469 0.4164; 0.3349 0.5879 0.3974; 0.0605 0.9689 0.3883; 0.7354 0.6220 0.3698; 0.3024 0.1320 0.3644; 0.6668 0.2395 0.3504; 0.0336 0.6715 0.3283; 0.3940 0.7987 0.3148; 0.9549 0.3226 0.3109; 0.6251 0.9616 0.2822; 0.3630 0.3245 0.2763; 0.0477 0.0024 0.2642; 0.6009 0.4973 0.2612; 0.9768 0.6306 0.2438", "Hf": "0.5571 0.1743 0.7243; 0.5127 0.7206 0.7069; 0.8485 0.5422 0.6182; 0.8101 0.0855 0.6029; 0.1502 0.9159 0.5108; 0.1102 0.4578 0.4968; 0.4498 0.2847 0.4046; 0.4164 0.8208 0.3886; 0.7588 0.6512 0.2927; 0.7156 0.2035 0.2832", "Zr": "0.0706 0.6147 0.7174; 0.0219 0.1676 0.7087; 0.3666 0.0012 0.6111; 0.3357 0.5354 0.5953; 0.6758 0.3629 0.5029; 0.6350 0.9045 0.4891; 0.9758 0.7354 0.3967; 0.9381 0.2784 0.3820; 0.2731 0.0977 0.2923; 0.2252 0.6400 0.2742"}}, "run_times": ["a crystal's r²SCAN+rVV10 relaxation in VASP, with steps from PET-MAD (12 atoms): 255 s on 16 vCPUs (AMD EPYC).", "a crystal's r²SCAN+rVV10 relaxation in VASP, with steps from PET-MAD (12 atoms): 1,247 s on 8 vCPUs (AMD EPYC).", "a search of the faces with the learned potential PET-MAD, 2 runs (60 atoms): 332 to 512 s each on 16 vCPUs (AMD EPYC).", "a film's r²SCAN+rVV10 relaxation in VASP, with steps from PET-MAD (60 atoms): 644 s on 16 vCPUs (Intel Xeon).", "relaxations with the learned potential PET-MAD, 2 runs (60 atoms): 38 to 69 s each on 8 vCPUs (AMD EPYC).", "a film's single points in VASP, in r²SCAN+rVV10, r²SCAN, PBEsol and the LDA, with Bader's charges by critic2 (60 atoms): 1,102 s on 16 vCPUs (AMD EPYC).", "a film's one-shot HSE06 single point in VASP, after one in r²SCAN+rVV10 (60 atoms): 1,338 s on 16 vCPUs (AMD EPYC).", "a crystal's single points in VASP, in r²SCAN+rVV10, r²SCAN, PBEsol and the LDA, with Bader's charges by critic2, 2 runs (12 atoms): 233 to 302 s each on 8 vCPUs (AMD EPYC).", "a crystal's one-shot HSE06 single point in VASP, after one in r²SCAN+rVV10, 3 runs (12 atoms): 210 to 269 s each on 8 vCPUs (AMD EPYC).", "a crystal's single points in VASP, in r²SCAN+rVV10, r²SCAN, PBEsol and the LDA, with Bader's charges by critic2 (12 atoms): 322 s on 16 vCPUs (AMD EPYC)."]}